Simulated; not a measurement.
{"formula": "Ni2Bi3Te", "space_group": "C2/m", "property": "relaxed structure and formation energy", "method": {"name": "r²SCAN", "program": "dft", "known_error": "On compounds other than oxides and halides in our tests, it missed measured formation enthalpies by 0.06 eV per atom and volumes by 1.6% on average. Its competing phases and elements may have used any of our builds. Put on one zero, their energies agreed within 0.13 meV per atom in nine of ten, but about one magnetic run in fifty ended in another state."}, "notes": ["A learned potential took the relaxation's first steps, and DFT finished it. No distortion of lower symmetry was looked for, except any that an order of spins or orbitals brings, so the crystal may be unstable against one.", "The values with spin–orbit coupling rest on a further run, with no atom moved. All the others leave it out. In our tests on four compounds of Pb, formation energies lay 0.12 eV per atom below measured enthalpies on average without the coupling, and 0.03 below with it.", "The hull is built from a list of measured and predicted phases of these elements, in the same method. Most of those were relaxed by a learned potential and then loosely by DFT, which in a few left the potential's cell as it was.", "In our tests the cohesive energies of 22 transition metals missed by 0.4 eV per atom on average, and a compound carries its elements' errors in proportion.", "Without spin–orbit coupling, which lowers free atoms of Tl, Pb, Bi and Po, the cohesive energy is too high.", "The states at the Fermi level are averaged over about 0.1 eV.", "A label such as Ni1 counts that element's sites, in the structure's order.", "The formation energy is relative to ferromagnetic fcc Ni, rhombohedral Bi and trigonal Te.", "Our list of phases has no other structure of this formula, so none was compared."], "structure": {"cell": {"a": 16.019, "b": 3.932, "c": 11.437, "beta": 126.48}, "sites": [["Ni", "4i", 0.2243, 0, 0.0565], ["Ni", "4i", 0.2458, 0, 0.5725], ["Bi", "4i", 0.1467, 0, 0.7703], ["Bi", "4i", 0.4213, 0, 0.0744], ["Bi", "4i", 0.4063, 0, 0.5614], ["Te", "4i", 0.181, 0, 0.2482]], "relaxed_in": "r²SCAN", "before_relaxation": {"source": "a calculated one from the Alexandria database", "space_group": "C2/m", "cell": {"a": 15.578, "b": 4.036, "c": 10.939, "beta": 123.65}, "sites": [["Ni", "4i", 0.2267, 0, 0.0572], ["Ni", "4i", 0.2376, 0, 0.5654], ["Bi", "4i", 0.1528, 0, 0.7549], ["Bi", "4i", 0.4176, 0, 0.0679], ["Bi", "4i", 0.4194, 0, 0.5705], ["Te", "4i", 0.1752, 0, 0.258]]}}, "values": {"formation_energy_eV_per_atom": 0.0, "energy_above_hull_meV_per_atom": 79, "cohesive_energy_eV_per_atom": 3.07, "band_gap_eV": 0.0, "states_at_fermi_level_per_eV_per_atom": 0.38, "unenhanced_sommerfeld_coefficient_mJ_per_K2_per_mol_of_atoms": 0.89, "density_g_per_cm3": 10.0, "volume_Å3_per_atom": 24.14, "magnetic_order": "none", "formation_energy_with_spin_orbit_eV_per_atom": 0.027, "band_gap_with_spin_orbit_eV": 0.0, "states_at_fermi_level_with_spin_orbit_per_eV_per_atom": 0.39, "dimensions_of_bonding": 3, "is_polar": false, "nearest_neighbours_Å": {"Ni–Te": 2.57, "Ni–Bi": 2.65}, "neighbours": {"Ni1": "1 Te at 2.66 Å, 6 Bi (2 at 2.68, 3 at 2.72 and 1 at 3.04 Å) and 2 Ni at 2.73 Å", "Ni2": "2 Te at 2.57 Å, 2 Ni at 2.63 Å and 4 Bi (1 at 2.65, 2 at 2.78 and 1 at 3.45 Å) [1 more Te at 3.20 Å]", "Bi1": "4 Ni (2 at 2.68, 1 at 2.72 and 1 at 3.45 Å), 2 Bi at 3.24 Å and 2 Te at 3.50 Å", "Bi2": "3 Ni (2 at 2.72 and 1 at 3.04 Å), 3 Bi (2 at 3.24 and 1 at 3.36 Å) and 2 Te at 3.60 Å [2 more Te at 3.91 Å]", "Bi3": "3 Ni (1 at 2.65 and 2 at 2.78 Å), 1 Te at 3.24 Å and 1 Bi at 3.36 Å [2 more Te at 3.77 Å]", "Te": "3 Ni (2 at 2.57 and 1 at 2.66 Å) and 5 Bi (1 at 3.24, 2 at 3.50 and 2 at 3.60 Å)"}, "lowest_mixture_of_other_formulas": [{"formula": "BiNiTe", "space_group": "Pmn2_1", "share_of_atoms": 0.5, "formation_energy_eV_per_atom": -0.157, "structure_is_from": "OQMD"}, {"formula": "Bi", "share_of_atoms": 0.333}, {"formula": "Ni", "share_of_atoms": 0.167}], "energy_above_that_mixture_meV_per_atom": 79}, "notes_on_the_results": {"notes": ["No lower state came from starting with parallel or opposed spins."]}, "run_times": {"relaxation_and_ground_state": ["The learned potential PET-OMat, first guess at the structure, which DFT may not use (12 atoms): 10 s on 4 vCPUs (Intel Xeon).", "r²SCAN single point, 5 runs (12 atoms): from 24 s (120 k-points, light settings) to 44 s (40 k-points, spin-polarised) on 4 vCPUs (Intel Xeon), summing to 2.6 min.", "r²SCAN single point, 9 runs: from 7 s (12 atoms, 120 k-points, spin-polarised, light settings) to 68 s (24 atoms, 72 k-points, spin-polarised, light settings) on 16 vCPUs, summing to 4.1 min.", "r²SCAN relaxation (12 atoms, 144 k-points, 10 steps): 15 s on 16 vCPUs (AMD EPYC).", "r²SCAN single point with band energies (12 atoms, 180 k-points, bands at 225 k-points): 13 s on 16 vCPUs (AMD EPYC).", "r²SCAN single point with density of states (12 atoms, 81 k-points, 648-point k-mesh for the density of states): 12 s on 16 vCPUs (AMD EPYC).", "r²SCAN+SOC single point with density of states (12 atoms, 81 k-points, 648-point k-mesh for the density of states): 42 s on 16 vCPUs (AMD EPYC).", "Together these used 99 vCPU-minutes."]}}